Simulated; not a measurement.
{"formula": "MgTiO3", "space_group": "R3c", "property": "second-order optical susceptibility", "method": {"name": "r²SCAN perturbation theory to third order, for the electrons at low frequency with the ions held", "program": "The DFT code, with our own scripts for the figures over directions", "known_error": "In our tests on 17 crystals with gaps over 1.5 eV in r²SCAN, a main entry was typically 15% from the one measured with infrared light and at worst 3 times it, in NaNO₂, and small entries were far rougher."}, "notes": ["The response has local fields but no excitons, and keeps r²SCAN's own gap, which is about 3.9 eV on its k-mesh, though a mesh can miss the band edges.", "d is half of χ⁽²⁾, in Voigt's notation with x along a and z along c. Symmetry, and Kleinman's at low frequency, gives the entries that aren't listed, and all change sign in the inverted crystal.", "A powder's d is Kurtz and Perry's root mean square over orientations, which ignores phase matching. The largest d is a size, without its sign.", "The remaining notes are on the crystal's structure and ground state.", "In a wide-gap oxide of Ti, V, Nb, Ta, Mo or W, the gap in r²SCAN is typically 0 to 15% below the measured edge of absorption, by our tests."], "caution": "The crystal's structure or ground state is in some doubt; see the notes after the results.", "values": {"powder_d_pm_per_V": 11.5, "largest_d_with_pump_and_harmonic_polarised_alike_pm_per_V": 22.2, "light_polarised_for_that_d": "along c", "d_pm_per_V": {"d33": -22.2, "d31": -4.11, "d22": 2.79}, "refractive_indices_for_light_polarised": {"across c": 2.203, "along c": 2.089}, "miller_ratio_pm_per_V": 0.229}, "measured": ["Measured on MgTiO3 (geikielite, R-3): refractive index 2.31 (at 589 nm, in the basal plane).", "Measured on MgTiO3 (geikielite, R-3): refractive index 1.95 (at 589 nm, along c).", "Measured on MgTiO3 (geikielite, R-3): refractive index 2.31 (single crystal, in the basal plane, natural mineral)."], "structure": {"cell": {"a": 5.069, "c": 13.743}, "sites": [["Mg", "6a", 0, 0, 0], ["Ti", "6a", 0, 0, 0.2141], ["O", "18b", 0.0425, 0.3465, 0.2734]], "relaxed_in": "r²SCAN", "starting_structure": "a calculated one from the Materials Cloud three-dimensional crystals database, as copied in the data set Massive Atomic Diversity"}, "ground_state": {"method": "r²SCAN", "program": "dft", "energy_above_hull_meV_per_atom": 21, "magnetic_order": "none"}, "notes_on_the_results": {"notes": ["Miller's ratio is the powder's d over the cube of the mean linear susceptibility. The run bounds its own numerical error at 0.63 pm/V in an entry of d.", "The remaining notes are on the crystal's structure and ground state.", "The crystal lies 21 meV per atom above another structure of this formula, a measured one (COD 9003758) in space group R-3."]}, "run_times": {"this_property": ["r²SCAN DFPT Raman tensors and χ⁽²⁾ with their ground state (10 atoms, 3×3×3 k-mesh, 4×4×4 k-mesh for the field's response in a reduced basis): 89 s on 16 vCPUs (AMD EPYC)."]}}